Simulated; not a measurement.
{"formula": "Ba4Mg2RhCu", "space_group": "P-6m2", "property": "Bader charges", "method": {"name": "r²SCAN+rVV10, with Bader's analysis of the density", "program": "our DFT code", "known_error": "In our tests on over 100 crystals, our DFT code's and VASP's mean charges of an element differed by 0.01 e in the median, and by about 0.3 e at most, in perchlorates, where our DFT code's match a calculation with all the electrons."}, "notes": ["Sites are numbered by element in the order of the structure's list, and are given only where an element's atoms differ by 0.05 e or more.", "A Bader charge is not an oxidation state: in a salt it's usually smaller, and in an alloy it also counts how the atoms share the space.", "Our own script averages the atoms' charges, and gives any maximum of the density on a bond between two like atoms of a non-metal or metalloid to those atoms.", "Electrons between the atoms, as in an electride, count as an atom's unless the density has a maximum there."], "values": {"mean_charges_e": {"Ba": 0.74, "Mg": 0.84, "Rh": -2.58, "Cu": -2.03}, "charges_of_unlike_sites_e": {"Ba1": 0.64, "Ba2": 0.83, "Mg1": 1.06, "Mg2": 0.61}, "mean_basin_volumes_Å3": {"Ba": 49.5, "Mg": 17.3, "Rh": 46.3, "Cu": 41.1}}, "structure": {"cell": {"a": 4.636, "c": 17.195}, "sites": [["Ba", "2g", 0, 0, 0.3666], ["Ba", "2h", "1/3", "2/3", 0.1248], ["Mg", "1a", 0, 0, 0], ["Mg", "1d", "1/3", "2/3", 0.5], ["Rh", "1e", "2/3", "1/3", 0], ["Cu", "1f", "2/3", "1/3", 0.5]], "relaxed_in": "r²SCAN+rVV10", "starting_structure": "a calculated one from the Open Quantum Materials Database"}, "ground_state": {"method": "r²SCAN+rVV10", "program": "our DFT code", "energy_above_hull_meV_per_atom": 111, "magnetic_order": "none"}, "run_times": {"this_property": ["Our DFT code, r²SCAN+rVV10 single point with Bader charges (8 atoms, 363 k-points): 30 s on 4 vCPUs (AMD EPYC)."]}}